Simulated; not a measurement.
{"formula": "In3Sb2", "space_group": "P-3m1", "property": "electric field gradients and quadrupole couplings", "method": {"name": "r²SCAN+rVV10", "program": "dft", "known_error": "In our tests on 74 crystals, 83 quadrupole couplings of various elements lay typically 10% from the measured ones, and within 25% four times in five, though small ones can be far off."}, "notes": ["The gradients are for atoms at rest. Vzz is the tensor's principal value of largest size. A coupling is the size of eQVzz/h, for the isotope's tabulated quadrupole moment Q (Stone, IAEA, INDC(NDS)-0833, 2021). A site's number counts its element's sites in the structure's order.", "Spin–orbit coupling is left out, which can move the gradients at and beside In and Sb. In our tests it moved some heavy elements' by next to nothing, and Bi's in Bi₂Se₃ by over half."], "caution": "Some of these results are doubtful; see the notes after them.", "structure": {"cell": {"a": 4.905, "c": 7.28}, "sites": [["In", "1a", 0, 0, 0], ["In", "2d", "1/3", "2/3", 0.3551], ["Sb", "2d", "1/3", "2/3", 0.772]], "relaxed_in": "r²SCAN+rVV10", "starting_structure": "a calculated one from the Alexandria database"}, "values": {"sites": {"In1": {"Vzz_1e21_V_per_m2": 0.23, "asymmetry": 0.0, "isotope": "115In", "quadrupole_coupling_size_MHz": 4.2, "highest_NQR_line_MHz": 0.701}, "In2": {"Vzz_1e21_V_per_m2": 1.48, "asymmetry": 0.0, "isotope": "115In", "quadrupole_coupling_size_MHz": 27.6, "highest_NQR_line_MHz": 4.61}, "Sb": {"Vzz_1e21_V_per_m2": -5.27, "asymmetry": 0.0, "Vzz_axis": "along c (towards a neighbouring In)", "isotope": "121Sb", "quadrupole_coupling_size_MHz": 69.1, "highest_NQR_line_MHz": 20.7}}}, "ground_state": {"method": "r²SCAN+rVV10", "program": "dft", "energy_above_hull_meV_per_atom": 131, "magnetic_order": "none"}, "notes_on_the_results": {"notes": ["By Löwdin's projections, Sb's p orbital along the axis of Vzz holds 1.16 electrons, and the two across it 1.11 each on average. These counts move charge from anions to cations, so they compare only between sites with like neighbours, and to about 0.03 electron. In our tests an imbalance of under 0.2 electron followed the gradient poorly.", "At In1 and In2, a coarser mesh of k-points may change the gradient by up to a quarter, or by 0.04 × 10²¹ V/m² where it is small."]}, "run_times": {"this_property": ["r²SCAN+rVV10 single point with electric field gradients, 2 runs (5 atoms): 6 s (1,521 k-points) and 9 s (3,179 k-points) on 16 vCPUs (AMD EPYC).", "r²SCAN+rVV10 single point (5 atoms, 700 k-points): 15 s on 4 vCPUs (AMD EPYC).", "Together these used 5.0 vCPU-minutes."]}}